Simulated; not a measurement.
{"formula": "BaPt5Ga3", "space_group": "Cmcm", "property": "orbital make-up of the electronic states", "method": {"name": "r²SCAN, with Löwdin's projections of the states", "program": "our DFT code", "known_error": "In our tests on 61 crystals, our DFT code and VASP agreed within 0.05 eV on a centre and 1 point on a share nine times in ten, but another choice of orbitals often changes a share by 10 to 60% of itself, and typically moves a centre by 0.1 eV, or by 0.3 for an early metal's d and 0.7 for a metal's p."}, "notes": ["Our DFT code projects the states on free atoms' orbitals, made orthogonal by Löwdin's method, and our own script averages over energy, so counts and shares are approximate.", "A shell's centre is the mean energy of the middle 80% of its filled states, over all its element's atoms, and its marks are the means around their 10% and 90% points. Its count includes its share of the bonds, so a formally empty shell has one too.", "Energies are from the Fermi level, and states are counted down to −12 eV, or −17 for Ba 5p, Ga 4s and Ga 4p. A shell may have gaps between its marks, so its centre is a mean and needn't be a level. Weight in a distant band can pull a mark far out, and the centre too.", "Densities of states are of both spins, and are converged to about 5%, except beside narrow peaks and in dips. Those at the Fermi level are averaged over about 0.1 eV, so beside a steep edge they take in its tail.", "The rest of the states lies in shells that aren't named, such as most elements' outer s, or in no orbital, as between the atoms. Most metals' empty p shells aren't projected on, so their neighbours' counts and shares take in part of that weight.", "The empty d shell of Ba is projected on for the shares, and not for the counts.", "The d shell of Ba is wide enough to take in part of the neighbours' states, so its weight at the Fermi level can be too high.", "These states are calculated without spin–orbit coupling, which would split Ba 5p and Pt 5d."], "values": {"filled_shells": {"Ba 5p": {"electrons_per_atom": 5.9, "centre_eV": -13.39, "lower_mark_eV": -13.6, "upper_mark_eV": -12.6}, "Pt 5d": {"electrons_per_atom": 9.0, "centre_eV": -3.25, "lower_mark_eV": -5.5, "upper_mark_eV": -1.4}, "Ga 4s": {"electrons_per_atom": 1.3, "centre_eV": -7.0, "lower_mark_eV": -9.4, "upper_mark_eV": -1.7}, "Ga 4p": {"electrons_per_atom": 2.3, "centre_eV": -3.77, "lower_mark_eV": -7.3, "upper_mark_eV": -0.7}}, "states_at_the_fermi_level_per_eV_per_atom": 0.33, "mean_states_per_eV_per_atom_in_ranges_from_the_fermi_level": {"−1.5 to 0 eV": 0.55, "−0.3 to 0 eV": 0.29, "0 to 0.3 eV": 0.39, "0 to 1.5 eV": 0.35}, "shares_at_the_fermi_level_percent": {"Pt 5d": 41, "Ga 4p": 31, "Ba 5d": 10, "Ga 4s": 6, "the rest": 12}, "states_at_the_fermi_level_per_eV_per_atom_of_its_element": {"Ba 5d": 0.3, "Pt 5d": 0.25, "Ga 4s": 0.057, "Ga 4p": 0.32}}, "structure": {"cell": {"a": 4.09, "b": 13.02, "c": 12.794}, "sites": [["Ba", "4c", 0, 0.1687, 0.25], ["Pt", "4a", 0, 0, 0], ["Pt", "8f", 0, 0.1979, 0.57], ["Pt", "8f", 0, 0.4509, 0.1432], ["Ga", "4c", 0, 0.8979, 0.25], ["Ga", "8f", 0, 0.3808, 0.5395]], "relaxed_in": "r²SCAN", "starting_structure": "a calculated one from the Alexandria database"}, "ground_state": {"method": "r²SCAN", "program": "our DFT code", "energy_above_hull_meV_per_atom": 30, "magnetic_order": "none"}, "notes_on_the_results": {"notes": ["Within 1.5 eV of the Fermi level the density of states, per eV and atom and averaged over about 0.1 eV, is highest (0.92) at the lower end of that range. Within 1.5 eV of the Fermi level it is lowest (0.28) at +1.15 eV."]}, "run_times": {"this_property": ["Our DFT code, r²SCAN single point with density of states, 2 runs (18 atoms, 243 k-points, 1,734-point k-mesh for the density of states): 98 s to 2.5 min each on 16 vCPUs.", "Of these, the runs added for the analysis of the shells (methods run: r²SCAN) used 40 vCPU-minutes.", "Of these, the runs added for the analysis of the Fermi level (methods run: r²SCAN) used 26 vCPU-minutes.", "A calculation may also rest on runs that weren't added for it."]}}